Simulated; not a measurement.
{"property": "binding energies and charge levels of a defect pair", "host": "crystalline InGaZnO₄, with Ga and Zn ordered in rows", "formula": "InGaZnO4", "space_group": "P2/m", "defect": "Si on a site of Ga next to a vacancy of Ga", "symbol": "Si_Ga–v_Ga", "method": "The defects' values and the gaps are calculated by DFT, and not measured. The main ones are the hybrid HSE06's, with PBE0's and r²SCAN's beside them where those were obtained. The program is the DFT code (and for some runs version 0.2.0), a plane-wave PAW code, at 420 eV, with one mean-value k-point in each supercell. In every functional the cell is held at r²SCAN's lattice, and the host's sites and the distances between them are r²SCAN's. At each charge r²SCAN relaxed many starts in the small cell (sites, bonds made or broken, spins and random moves), and the best of those in the main cell. HSE06 then relaxed the best few at the charges that might be stable, with further starts where a carrier might settle on one atom. PBE0, whose gap is wider, relaxed HSE06's lowest states again. Charged cells have Kumagai and Oba's correction (Phys. Rev. B 89, 195205), by our own code, with the static permittivity. Band edges are the perfect crystal's in the same functional, a hybrid's from a coarse mesh plus r²SCAN's change to a fine one, and they aren't shifted to the measured gap. As a check of the size, r²SCAN's lowest structures were relaxed again in the large cell. There is no spin–orbit coupling, dispersion term or vibrational energy. Each run's spin is collinear and fixed. Open shells with no net spin were tried only on dangling bonds in a covalent crystal, or where some moments had turned over by themselves. Holes on separate anions were mostly tried only with parallel spins, so their net spin is undecided.", "known_error": "Against 60 measured levels of pairs, most of them in Si and none a deep one in an oxide, this method's HSE06 missed by 0.09 eV on average and by at most 0.42, so close levels or spins may be in the wrong order, and 14 of the 60 came out metastable or at or beyond a band's edge. Against 18 measured binding energies HSE06 missed by 0.21 eV on average and by at most 0.74, nearly always binding too strongly. Other functionals' values weren't checked against measurements. Levels in wide-gap oxides and nitrides are probably less sure, since they move with the share of exact exchange. The large cell moved about 95% of r²SCAN's levels and bindings by 0.09 eV or less, though it tends to move a layered host's further. Searching 61 defects again, with three times the random moves, found a lower state in HSE06 for 5 of them, by 0.2 to 0.5 eV, and at 7 of 183 stable charges.", "definitions": "The two parts are nearest neighbours of their kinds of site, and an interstitial lies beside its partner or on an atom beside it. A binding energy is the separate parts' energy less the pair's, so it's positive where they attract. At a fixed charge the parts share it in the cheapest way that their counted states allow, which may leave a hole (h⁺) or an electron (e⁻) to the crystal. At a given Fermi level each has its own stable charge, and electrons come and go at that level. A neutral defect is the lowest of its neutral state and its charged ones with their carriers given to the crystal, at the band's edge or self-trapped. Each charge has the lowest sites, shape and spin that were found for it, so a level may join states on unlike sites. Levels are thermodynamic. Stable charges, structures and unlabelled values are HSE06's. A level at or just beyond an edge is of a localised state, and may lie inside the real gap, above all where HSE06's is too narrow. Another functional's values are for the same charges, from its own valence band, and may lie outside its own gap. They're left out where no such state was obtained in it, or its lowest isn't counted. A state isn't counted if a carrier has over 30% of its weight spread on the far half of the atoms, so shallow, hydrogen-like levels are missing, and such a donor or acceptor shows as charged across the gap. Nor is one in which the host breaks down at an extreme charge, by joining its anions with more holes than the parts bring or by further atoms leaving their sites, though most that have a milder charge's shape do count, as do most pairs with v_O at +2. Such states weren't searched in full. A state's energy is its cell's less the perfect cell's, with its electrons exchanged at the valence band's top and no reservoir for its atoms. Its nearest atoms are in Å from its middle. An atom's moment is the spin in its share of the cell, which can be a neighbour's dangling bond's. A small v is a vacancy.", "notes_with_values_in_HSE06_unless_they_name_another_method": ["Some of these results are doubtful; see the notes after them."], "band_gap_eV": {"HSE06": 2.98, "PBE0": 3.68, "r2SCAN": 1.78}, "binding_energies": {"at_fixed_charge": [{"reaction": "Si_Ga(+1) + v_Ga(0) → Si_Ga–v_Ga(+1)", "binding_eV": {"HSE06": 0.74, "PBE0": 0.75, "r2SCAN": 0.72, "r2SCAN_in_the_large_cell": 0.74}}, {"reaction": "Si_Ga(+1) + v_Ga(-3) → Si_Ga–v_Ga(-2)", "binding_eV": {"HSE06": 1.44, "PBE0": 1.44, "r2SCAN": 1.42, "r2SCAN_in_the_large_cell": 1.47}}], "by_fermi_level_in_HSE06": [{"fermi_level": "the valence band's top", "reaction": "Si_Ga(+1) + v_Ga(0) → Si_Ga–v_Ga(+1)", "binding_eV": {"HSE06": 0.74}}, {"fermi_level": "mid-gap", "reaction": "Si_Ga(+1) + v_Ga(0) + 3 e⁻ → Si_Ga–v_Ga(-2)", "binding_eV": {"HSE06": 0.98}}, {"fermi_level": "the conduction band's bottom", "reaction": "Si_Ga(+1) + v_Ga(-3) → Si_Ga–v_Ga(-2)", "binding_eV": {"HSE06": 1.44}}], "between_neutral_defects_in_HSE06": {"binding_eV": {"HSE06": 2.14}, "with_their_carriers_in_the_crystal": ["Si_Ga(+1)"]}}, "stable_charges_in_HSE06": [1, -2], "charge_transition_levels": [{"transition": "(+1/-2)", "above_valence_band_eV": {"HSE06": 1.41, "PBE0": 1.8, "r2SCAN": 0.43, "r2SCAN_in_the_large_cell": 0.41}, "below_conduction_band_in_HSE06_eV": 1.57}], "levels_of_metastable_charges_between": [{"transition": "(+1/0)", "above_valence_band_eV": {"HSE06": 1.59, "r2SCAN": 0.18}, "below_conduction_band_in_HSE06_eV": 1.39}, {"transition": "(0/-1)", "above_valence_band_eV": {"HSE06": 1.28, "r2SCAN": 0.33}, "below_conduction_band_in_HSE06_eV": 1.7}, {"transition": "(-1/-2)", "above_valence_band_eV": {"HSE06": 1.37, "PBE0": 1.76, "r2SCAN": 0.77, "r2SCAN_in_the_large_cell": 0.72}, "below_conduction_band_in_HSE06_eV": 1.61}], "parts_alone": {"Si_Ga": {"stable_charges_in_HSE06": [1], "charge_transition_levels": []}, "v_Ga": {"stable_charges_in_HSE06": [0, -3], "charge_transition_levels": [{"transition": "(0/-3)", "above_valence_band_eV": {"HSE06": 1.64, "PBE0": 2.03, "r2SCAN": 0.66, "r2SCAN_in_the_large_cell": 0.66}, "below_conduction_band_in_HSE06_eV": 1.34}], "levels_of_metastable_charges_between": [{"transition": "(0/-1)", "above_valence_band_eV": {"HSE06": 1.85, "PBE0": 2.24, "r2SCAN": 0.33, "r2SCAN_in_the_large_cell": 0.33}, "below_conduction_band_in_HSE06_eV": 1.13}, {"transition": "(-1/-2)", "above_valence_band_eV": {"HSE06": 1.47, "PBE0": 1.85, "r2SCAN": 0.66, "r2SCAN_in_the_large_cell": 0.66}, "below_conduction_band_in_HSE06_eV": 1.51}, {"transition": "(-2/-3)", "above_valence_band_eV": {"HSE06": 1.61, "PBE0": 2.0, "r2SCAN": 0.99, "r2SCAN_in_the_large_cell": 0.98}, "below_conduction_band_in_HSE06_eV": 1.37}]}}, "states": [{"method": "HSE06", "charge": 1, "stable_for_fermi_levels_eV": [0.0, 1.41], "net_spin_μB": 1, "structure": "One O lies between the sites, with 1 O at 1.31 Å and 1 In at 2.36 Å. One Si lies 0.32 Å from a 5-fold site of Ga, with 4 O at 1.59 to 1.68 Å. A 4-fold site of O is empty, 1.06 Å from the O and 3.75 Å from the Si. A 5-fold site of Ga is empty, 1.42 Å from the O and 3.39 Å from the Si. The two empty sites are 1.94 Å apart. Those two atoms are 3.52 Å apart. Its largest moments, in μB, are 0.51 on O and 0.42 on O.", "energy_eV": {"HSE06": 6934.244}, "of_which_Kumagai_Oba_correction_eV": -0.051, "nearest_atoms": ["O 0.11 0.98 0.34", "Si 1.04 -2.30 -0.56", "O 0.83 1.46 -0.63", "O -0.33 -1.72 -1.13", "O 2.43 -1.48 -0.93", "O 1.19 -3.92 -0.93", "O 1.00 -2.24 1.12", "O -2.40 1.76 -1.17", "In 1.20 1.70 2.30", "O -0.49 0.66 -3.22", "In -2.36 1.70 2.32", "In -0.61 -1.39 2.43", "O 0.99 -0.26 3.12", "O -0.58 2.47 3.14", "O 1.16 -2.20 -3.37", "O 2.79 0.67 1.23", "Zn 2.71 0.50 -0.77", "O -2.20 -0.24 3.28", "O 1.13 3.56 1.23", "Zn 1.01 3.57 -0.76", "Zn -2.21 1.57 -3.20"], "next_state_found": {"method": "HSE06", "higher_by_eV": {"HSE06": 1.17}, "net_spin_μB": 3, "structure": "One Si lies 0.31 Å from a 5-fold site of Ga, with 4 O at 1.60 to 1.68 Å. A 5-fold site of Ga is empty, 3.38 Å from the Si. Its largest moments, in μB, are 0.89 on O, 0.87 on O and 0.85 on O."}}, {"method": "HSE06", "charge": 0, "stable_for_fermi_levels_eV": null, "net_spin_μB": 0, "structure": "One Si lies 0.30 Å from a 5-fold site of Ga, with 4 O at 1.59 to 1.68 Å. A 5-fold site of Ga is empty, 3.40 Å from the Si. Of the host's other atoms, these have drawn together: O–O from 2.91 to 1.47 Å.", "energy_eV": {"HSE06": 6935.835}, "of_which_Kumagai_Oba_correction_eV": 0}, {"method": "HSE06", "charge": -1, "stable_for_fermi_levels_eV": null, "net_spin_μB": 1, "structure": "One Si lies on a 5-fold site of Ga, with 4 O at 1.60 to 1.68 Å. A 5-fold site of Ga is empty, 3.39 Å from the Si. Its largest moments, in μB, are 0.81 on O.", "energy_eV": {"HSE06": 6937.116}, "of_which_Kumagai_Oba_correction_eV": 0.323}, {"method": "HSE06", "charge": -2, "stable_for_fermi_levels_eV": [1.41, 2.98], "net_spin_μB": 0, "structure": "One Si lies on a 5-fold site of Ga, with 4 O at 1.60 to 1.68 Å. A 5-fold site of Ga is empty, 3.40 Å from the Si. Of the host's other atoms, these have drawn together: In–O from 3.38 to 2.49 Å.", "energy_eV": {"HSE06": 6938.486}, "of_which_Kumagai_Oba_correction_eV": 0.925, "nearest_atoms": ["Si -0.87 1.45 0.14", "O -1.07 -0.04 -0.42", "O 0.53 2.23 -0.23", "O -0.85 1.40 1.81", "O -2.23 2.37 -0.23", "O 2.66 -0.43 -0.62", "O 0.82 -1.45 2.02", "O 0.90 -3.60 -0.52", "O 0.90 -1.39 -2.79", "O -0.75 1.52 -2.61", "Ga 2.50 -0.50 -2.48", "Zn 0.86 -3.34 -2.50"], "next_state_found": {"method": "HSE06", "higher_by_eV": {"HSE06": 0.16}, "net_spin_μB": 0, "structure": "One Si lies on a 5-fold site of Ga, with 5 O at 1.65 to 1.91 Å. A 5-fold site of Ga is empty, 3.08 Å from the Si."}}], "search": {"charges_tried": [-4, -3, -2, -1, 0, 1, 2, 3, 4], "r2SCAN_relaxations_in_the_small_cell": 535, "r2SCAN_relaxations_in_the_main_cell": 45, "HSE06_relaxations": 31}, "host_crystal": {"lattice": "relaxed in r²SCAN", "primitive_cell_Å": ["6.6339 0.0247 0.0277", "-1.6478 2.8541 0.0000", "1.6985 0.9806 8.6079"], "atoms_Å": ["Ga 1.6543 2.8578 0.0470", "In 1.6927 2.8800 5.5759", "Ga 0.0327 1.9216 2.4968", "O 1.6350 2.8467 2.2002", "O 0.0520 1.9327 0.3436", "O 6.6606 1.9428 4.4664", "O 5.0066 0.9878 6.7130", "Zn 1.6929 0.9774 8.5639", "In 5.0097 2.8923 5.5897", "Zn 3.3403 1.9285 2.5878", "O 5.0529 2.9173 2.3209", "O 3.2680 1.8868 0.2505", "O 3.3670 1.9440 4.5695", "O 1.6662 0.9620 6.5822"], "static_permittivity_in_r2SCAN_xx_yy_zz": [9.2, 9.1, 17.2], "supercells": {"small": {"atoms": 84, "nearest_image_Å": 9.9}, "main": {"atoms": 168, "nearest_image_Å": 13.2, "matrix": [[-2, -3, 1], [0, 3, -1], [-1, -3, -1]], "k_point": [0.147, 0.187, -0.292]}, "large": {"atoms": 336, "nearest_image_Å": 17.3}}}, "notes_on_the_results": {"notes_with_values_in_HSE06_unless_they_name_another_method": ["Si_Ga–v_Ga(+1) has more of the host's atoms off their sites than at -2, so its further carriers may be held by the rearranged host as much as by the defect.", "In r²SCAN, at some Fermi levels, the atoms of Si_Ga–v_Ga are lower as another defect of charge +2, which isn't counted. There: One O lies 0.65 Å from a 5-fold site of Ga, with 2 O at 1.43 to 1.48 Å. One Si lies on a 5-fold site of Ga, with 4 O at 1.60 to 1.67 Å. A 4-fold site of O is empty, 2.04 Å from the O and 3.94 Å from the Si. Those two atoms are 3.89 Å apart.", "Si_Ga–v_Ga(+2) has a state in which atoms of the host have joined or left their sites to take the further holes, which isn't counted. It would lie under the less positive charges for a Fermi level below 0.99 eV.", "Si_Ga–v_Ga(+3) has a state in which atoms of the host have joined or left their sites to take the further holes, which isn't counted. It would lie under the less positive charges for a Fermi level below 0.74 eV.", "v_Ga(0) has more of the host's atoms off their sites than at -3, so its further carriers may be held by the rearranged host as much as by the defect.", "In r²SCAN, at some Fermi levels, the atoms of v_Ga are lower as another defect of charge +1, which isn't counted. There: One O lies 0.59 Å from a 5-fold site of Ga, with 1 O at 1.28 Å. A 4-fold site of O is empty, 1.86 Å from the O. Its largest moments, in μB, are 0.96 on O, 0.43 on O, 0.23 on O and 0.23 on O.", "v_Ga(+1) has a state in which atoms of the host have joined or left their sites to take the further holes, which isn't counted. It would lie under the less positive charges for a Fermi level below 1.30 eV."]}, "run_times": ["search of many r²SCAN relaxations, four at a time, in the small cell, 14 runs (83 to 84 atoms): 636 to 3,836 s each on 16 vCPUs (AMD EPYC, Intel Xeon).", "r²SCAN relaxation, in the main cell, 48 runs: 76 to 527 s each on 8 vCPUs (AMD EPYC, Intel Xeon).", "HSE06 band edges, in the primitive cell (14 atoms): 20 s on 32 vCPUs (AMD EPYC).", "r²SCAN band edges, in the primitive cell, 2 runs (14 atoms): 8 to 75 s each on 32 vCPUs (AMD EPYC).", "HSE06 relaxation, in the main cell, 32 runs: 7 to 42 s each on one H100.", "r²SCAN relaxation, in the large cell: 64 s on 32 vCPUs (AMD EPYC).", "r²SCAN relaxation, in the large cell, 3 runs: 7 to 18 s each on one H100.", "PBE0 relaxation, in the main cell, 4 runs: 7 to 14 s each on one H100.", "PBE0 band edges, in the primitive cell (14 atoms): 19 s on 32 vCPUs (AMD EPYC)."]}